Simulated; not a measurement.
{"series": "one dangling bond's passivants (at H106, a dangling bond on Si, backed by three Si (a centre of the Pb family)) in a stack of HfO₂/SiO₂ on Si(110), by the passivant", "what_changes": "the passivant", "about": "These values are gathered from the members' own records, and the series may have further members that aren't given here. A pair of members is compared in the methods that have both. The methods disagree on it if two put it in opposite orders, each by more than any stated margin, and it's otherwise too close to tell if one is within that margin. Signs are counted likewise. A percentage is null where the mean size is within the margin. Agreement between methods doesn't show that they're right.", "quantities": [{"quantity": "the binding energy against the free atoms or radicals, in eV, with the Fermi level at mid-gap in Si", "methods_and_checks": ["Plane-wave PAW DFT, with waves that fade out about a cutoff of 510 eV and end at 561, the one k-point (¼, ¼, ¼) and 0.01 eV of Gaussian smearing. The meta-GGA r²SCAN and the screened hybrid HSE06 each relaxed all the atoms, at a fixed lattice. The learned potential PET-MAD proposed the forms. Each defect is in its lowest held charge, and a group such as OH is whole unless a note says otherwise. A layer's band edges are calculated apart, in the same functional on a k-mesh, and lined up by the potential at its inner atoms. They are the bulk material's, and lack a thin layer's confinement, though a monolayer's are those of the lone sheet. A crystal's have r²SCAN's shift from spin–orbit coupling, which nothing else has, and a glass's lie in the tails of its bands. Against 10 measured activation energies of H₂'s reaction with dangling bonds and of the H's loss, with zero-point terms, HSE06 was 0.35 eV off on average (16% of their size). That missed our marks, but beat predicting no change between like cases. The others' mean misses were: HISS 0.36 eV (17%), r²SCAN 0.39 eV (18%). At the Si and Ge of a channel, its barriers counted from H₂ in the gas were on average 0.33 eV too low (21%), and its energies to free an H atom 0.48 eV too high (18%). Some of the measured barriers count from H₂ dissolved in the oxide, which could move that first error by 0.1 eV (6%) either way. Those are all in Si, SiGe, SiC or SiO₂, and no other material's, passivant's or step's energy was checked. r²SCAN's anharmonic X–H stretches were on average 2.6% from 12 measured ones, some of them on free surfaces. That failed our check, as it did no better between like cases than predicting no change. Against 10 measured levels of dangling bonds at Si and SiC under SiO₂, HSE06 was 0.58 eV off on average (28% of the gap). That failed our check, as it did no better between like cases than predicting no change. On Si its +1/0 levels were on average 0.31 eV too low (28%), and its 0/−1 levels 0.13 eV too high (12%). On SiC those of a C adatom over a second-layer C, which may not be the measured centre, were 2.01 eV too high (62%). Against 46 measured levels of main-group defects in bulk crystals, placed in the middle of such stacks' channels, HSE06 gave a value for 43, and was 0.13 eV off on average (7% of the gap). That missed our marks, but beat predicting no change between like cases. Against 24 measured levels of transition metals placed likewise, HSE06 was 0.18 eV off on average (13% of the gap). That passed our check. Against 9 measured levels in insulators, which are less surely assigned, HSE06 gave a value for 7, and was 0.54 eV off on average (8% of the insulator's calculated gap), mostly too low. That missed our marks, but beat predicting no change between like cases. Against 36 measured valence offsets at insulators, HSE06 was 0.73 eV off on average (36% of their size), mostly too low. That missed our marks, but beat predicting no change between like cases. HSE06's isotropic hyperfine couplings were a median of 22% from 9 measured ones. That missed our marks, but beat predicting no change between like cases. For HfO₂/SiO₂ on Si(110), the HSE06 barrier for holes from Si into amorphous SiO₂, as a mean over its interfaces, is 0.91 eV (20%) under the median of 4 laboratories' measurements. For HfO₂/SiO₂ on Si(110), the HSE06 barrier for holes from amorphous HfO₂ into amorphous SiO₂, as a mean over its interfaces, is 0.26 eV (25%) under the median of 2 laboratories' measurements. For HfO₂/SiO₂ on Si(110), the HSE06 barrier for electrons from the valence edge of Si into amorphous SiO₂, as a mean over its interfaces, is 0.33 eV (8%) under the median of 2 laboratories' measurements."], "members": [{"member": "F", "note": "The stack was built round an H atom at this site, so a larger passivant may have less room than one that was there as the insulator grew. Bare: In charge +1 the atoms ended in different forms in HSE06 and r²SCAN, so part of their difference is one of structure.", "HSE06": 4.91, "HISS": 5.03, "r²SCAN": 5.1}, {"member": "H", "note": "Bare: In charge +1 the atoms ended in different forms in HSE06 and r²SCAN, so part of their difference is one of structure.", "HSE06": 3.0, "HISS": 3.08, "r²SCAN": 3.01}], "agreement": {"margin": 0.05, "all methods": {"on_each_member's_sign": {"agree": 2, "disagree": 0}, "on_each_pair's_order": {"agree": 1, "disagree": 0}}, "HISS against HSE06": {"on_each_member's_sign": {"agree": 2, "disagree": 0}, "on_each_pair's_order": {"agree": 1, "disagree": 0}, "mean_difference": 0.1, "mean_absolute_difference_as_percent_of_the_mean_size": 2.5, "mean_absolute_difference_in_changes_between_members_as_percent_of_their_mean_size": 2.1}, "r²SCAN against HSE06": {"on_each_member's_sign": {"agree": 2, "disagree": 0}, "on_each_pair's_order": {"agree": 1, "disagree": 0}, "mean_difference": 0.1, "mean_absolute_difference_as_percent_of_the_mean_size": 2.5, "mean_absolute_difference_in_changes_between_members_as_percent_of_their_mean_size": 9.4}}}, {"quantity": "the energy that passivation takes up, in eV, with atoms exchanged with their elements and the Fermi level at mid-gap in Si", "methods_and_checks": ["Plane-wave PAW DFT, with waves that fade out about a cutoff of 510 eV and end at 561, the one k-point (¼, ¼, ¼) and 0.01 eV of Gaussian smearing. The meta-GGA r²SCAN and the screened hybrid HSE06 each relaxed all the atoms, at a fixed lattice. The learned potential PET-MAD proposed the forms. Each defect is in its lowest held charge, and a group such as OH is whole unless a note says otherwise. A layer's band edges are calculated apart, in the same functional on a k-mesh, and lined up by the potential at its inner atoms. They are the bulk material's, and lack a thin layer's confinement, though a monolayer's are those of the lone sheet. A crystal's have r²SCAN's shift from spin–orbit coupling, which nothing else has, and a glass's lie in the tails of its bands. Against 10 measured activation energies of H₂'s reaction with dangling bonds and of the H's loss, with zero-point terms, HSE06 was 0.35 eV off on average (16% of their size). That missed our marks, but beat predicting no change between like cases. The others' mean misses were: HISS 0.36 eV (17%), r²SCAN 0.39 eV (18%). At the Si and Ge of a channel, its barriers counted from H₂ in the gas were on average 0.33 eV too low (21%), and its energies to free an H atom 0.48 eV too high (18%). Some of the measured barriers count from H₂ dissolved in the oxide, which could move that first error by 0.1 eV (6%) either way. Those are all in Si, SiGe, SiC or SiO₂, and no other material's, passivant's or step's energy was checked. r²SCAN's anharmonic X–H stretches were on average 2.6% from 12 measured ones, some of them on free surfaces. That failed our check, as it did no better between like cases than predicting no change. Against 10 measured levels of dangling bonds at Si and SiC under SiO₂, HSE06 was 0.58 eV off on average (28% of the gap). That failed our check, as it did no better between like cases than predicting no change. On Si its +1/0 levels were on average 0.31 eV too low (28%), and its 0/−1 levels 0.13 eV too high (12%). On SiC those of a C adatom over a second-layer C, which may not be the measured centre, were 2.01 eV too high (62%). Against 46 measured levels of main-group defects in bulk crystals, placed in the middle of such stacks' channels, HSE06 gave a value for 43, and was 0.13 eV off on average (7% of the gap). That missed our marks, but beat predicting no change between like cases. Against 24 measured levels of transition metals placed likewise, HSE06 was 0.18 eV off on average (13% of the gap). That passed our check. Against 9 measured levels in insulators, which are less surely assigned, HSE06 gave a value for 7, and was 0.54 eV off on average (8% of the insulator's calculated gap), mostly too low. That missed our marks, but beat predicting no change between like cases. Against 36 measured valence offsets at insulators, HSE06 was 0.73 eV off on average (36% of their size), mostly too low. That missed our marks, but beat predicting no change between like cases. HSE06's isotropic hyperfine couplings were a median of 22% from 9 measured ones. That missed our marks, but beat predicting no change between like cases. For HfO₂/SiO₂ on Si(110), the HSE06 barrier for holes from Si into amorphous SiO₂, as a mean over its interfaces, is 0.91 eV (20%) under the median of 4 laboratories' measurements. For HfO₂/SiO₂ on Si(110), the HSE06 barrier for holes from amorphous HfO₂ into amorphous SiO₂, as a mean over its interfaces, is 0.26 eV (25%) under the median of 2 laboratories' measurements. For HfO₂/SiO₂ on Si(110), the HSE06 barrier for electrons from the valence edge of Si into amorphous SiO₂, as a mean over its interfaces, is 0.33 eV (8%) under the median of 2 laboratories' measurements."], "members": [{"member": "F", "note": "The stack was built round an H atom at this site, so a larger passivant may have less room than one that was there as the insulator grew. Bare: In charge +1 the atoms ended in different forms in HSE06 and r²SCAN, so part of their difference is one of structure.", "HSE06": -4.14, "HISS": -4.38, "r²SCAN": -4.25}, {"member": "H", "note": "Bare: In charge +1 the atoms ended in different forms in HSE06 and r²SCAN, so part of their difference is one of structure.", "HSE06": -0.73, "HISS": -0.81, "r²SCAN": -0.68}], "agreement": {"margin": 0.05, "all methods": {"on_each_member's_sign": {"agree": 2, "disagree": 0}, "on_each_pair's_order": {"agree": 1, "disagree": 0}}, "HISS against HSE06": {"on_each_member's_sign": {"agree": 2, "disagree": 0}, "on_each_pair's_order": {"agree": 1, "disagree": 0}, "mean_difference": -0.16, "mean_absolute_difference_as_percent_of_the_mean_size": 6.6, "mean_absolute_difference_in_changes_between_members_as_percent_of_their_mean_size": 4.7}, "r²SCAN against HSE06": {"on_each_member's_sign": {"agree": 2, "disagree": 0}, "on_each_pair's_order": {"agree": 1, "disagree": 0}, "mean_difference": -0.03, "mean_absolute_difference_as_percent_of_the_mean_size": 3.3, "mean_absolute_difference_in_changes_between_members_as_percent_of_their_mean_size": 4.7}}}]}